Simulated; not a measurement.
{"formula": "Cu2C5NH4SCl", "space_group": "Pc", "property": "surface energy and band edges", "of": {"face": "(0 0 1)", "terminations": ["half a plane of Cl, with H at 0.20 Å beneath it as cut", "half a plane of Cl, with H at 1.34 Å beneath it as cut"]}, "method": {"name": "r²SCAN on a slab", "program": "dft"}, "notes": ["The cut leaves half of one plane on each side, and a face that ends in a whole plane can have very different values.", "The cut breaks 4.9 Cu–Cl (2.25 to 2.68 Å) bonds per nm², for the two new faces together.", "The slab's two sides differ, so its energy and stress are their means, and any pair of numbers is in the order of the terminations.", "The slab is bare and stoichiometric. A learned potential (PET-OMat) chose its cut.", "The remaining notes are on the crystal's structure and ground state.", "r²SCAN binds monovalent Cu in halides too weakly against divalent Cu and the metal, by 0.3 to 0.5 eV for each Cu atom in our tests against measurement. So it makes the real CuCl, CuBr and CuI unstable, and halides with less Cu too stable.", "r²SCAN puts Cu's and Ag's filled d levels too high, so such a compound's gap is typically 0.6 to 1.1 eV too narrow, and can close."], "caution": "Some of these results are doubtful; see the notes after them.", "structure": {"cell": {"a": 3.882, "b": 7.864, "c": 11.383, "beta": 93.38}, "sites": [["N", "2a", 0, 0.2399, 0], ["H", "2a", 0.1807, 0.3729, 0.3918], ["H", "2a", 0.217, 0.3178, 0.8479], ["H", "2a", 0.7166, 0.4919, 0.2127], ["H", "2a", 0.7776, 0.1915, 0.1576], ["Cu", "2a", 0.0265, 0.0065, 0.468], ["Cu", "2a", 0.4407, 0.1248, 0.6734], ["C", "2a", 0.0864, 0.466, 0.4523], ["C", "2a", 0.1075, 0.3621, 0.9281], ["C", "2a", 0.83, 0.4592, 0.131], ["C", "2a", 0.8628, 0.2908, 0.1001], ["C", "2a", 0.9465, 0.4146, 0.5568], ["S", "2a", 0.9274, 0.199, 0.6001], ["Cl", "2a", 0.4499, 0.0492, 0.3305]], "relaxed_in": "r²SCAN", "starting_structure": "a measured one from the Crystallography Open Database", "slab": {"atoms": 112, "thickness_A": 22.7, "surface_cell": {"a": 7.76, "b": 7.86, "gamma": 90.0}}}, "values": {"mean_surface_energy_J_per_m2": null, "ionisation_energy_eV": null, "electron_affinity_eV": null}, "ground_state": {"method": "r²SCAN", "program": "dft", "energy_above_hull_meV_per_atom": 238, "magnetic_order": "none"}, "notes_on_the_results": {"notes": ["As cut, the slab has an electric field inside, from a polar cut or from charge that passes between its sides, and it wasn't relaxed. Another termination of this face needn't have one. Such a field tilts a slab's levels, and makes its energy depend on its thickness. So its figures are unreliable, and none is given as a value."], "on_the_method": {"known_error": "None applies, since it gives no value."}}, "run_times": {"this_property": ["The learned potential PET-OMat, first guess at the structure, which DFT may not use (28 atoms): 10 s on 4 vCPUs (Intel Xeon).", "The learned potential PET-OMat, screening and relaxations of candidate slabs, 6 runs (at most 128 atoms): from 2.2 min (1 face) to 16 min (14 faces) on 16 vCPUs (AMD EPYC), summing to 34 min.", "r²SCAN single point, 20 runs: from 21 s (56 atoms, 3×3×3 k-mesh) to 11 min (140 atoms, 35 k-points, cell with vacuum) on 16 vCPUs, summing to 54 min.", "r²SCAN single point, 5 runs (28 atoms): from 23 s (42 k-points) to 38 s (48 k-points) on 4 vCPUs (Intel Xeon), summing to 2.4 min.", "r²SCAN relaxation in a fixed cell, 2 runs (10 k-points, cell with vacuum): 48 s (84 atoms, 14 steps) and 66 s (56 atoms, 10 steps) on 16 vCPUs.", "r²SCAN single point with band energies (84 atoms, 12 k-points, bands at 26 k-points, cell with vacuum): 62 s on 16 vCPUs (Intel Xeon).", "r²SCAN single point with band energies, 2 runs (28 atoms, bands at 1 k-point): 18 s (24 k-points) and 19 s (30 k-points) on 4 vCPUs (Intel Xeon).", "HSE06 single point with band energies (28 atoms, 24 k-points, bands at 4 k-points): 65 s on 16 vCPUs (Intel Xeon).", "HSE06 single point (56 atoms, 8 k-points, cell with vacuum): 3.0 min on 16 vCPUs (Intel Xeon).", "Together these used 26 vCPU-hours.", "These runs were for 9 cuts of its faces together."]}}